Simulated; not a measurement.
{"formula": "MnGe2F6", "space_group": "P2_1/c", "property": "refractive index and optical absorption", "method": {"name": "r²SCAN+U by independent particles, moved to HSE06's gap, without excitons, local fields, phonons or spin–orbit coupling", "program": "dft", "known_error": "We have no test on magnets, and in our tests on 54 other crystals with direct gaps over 1.2 eV, it missed the refractive index measured below the gap by 3% on average."}, "notes": ["In a magnet one shift for all transitions is crude, and those within an ion's own shell, which colour many such crystals, are missing.", "The onsets share the error of HSE06's gap. We have no test on such salts of divalent manganese, and in our tests on ten ionic halides without moments, to which it gave 4 to 6 eV, HSE06 was 1.1 to 2.6 eV narrower than the measured band gap.", "Coordinates of k are in the reciprocal axes of the conventional cell.", "The remaining notes are on the crystal's structure and ground state.", "In our tests on five chlorides and bromides, the gap in r²SCAN with a U was up to 1.5 eV too narrow. We have tested no fluoride, whose gap may be several eV too narrow.", "r²SCAN+U can choose the wrong magnetic order, or give one to a crystal that really has none."], "caution": "The crystal's structure or ground state is in some doubt; see the notes after the results.", "values": {"refractive_index_at_long_wavelengths": 1.6, "electronic_permittivity": 2.54, "refractive_index_at_589_nm": 1.62, "refractive_index_at_589_nm_by_polarisation": {"along b": 1.58, "at 10° from a": 1.59, "nearly perpendicular to the ab plane": 1.7}, "birefringence_at_long_wavelengths": 0.102, "birefringence_at_589_nm": 0.12, "abbe_number": 31, "onset_of_direct_absorption_at_1_per_μm_eV": 5.33, "onset_above_band_gap_eV": 0.13, "onset_of_direct_absorption_at_10_per_μm_eV": 5.7, "direct_absorption_at_589_nm_per_μm": 0, "efficiency_of_an_ideal_solar_cell_0.5_μm_thick_by_direct_absorption_percent": 0.0}, "structure": {"cell": {"a": 5.07, "b": 5.927, "c": 10.871, "beta": 114.17}, "sites": [["Mn", "2a", 0, 0, 0], ["Ge", "4e", 0.3469, 0.1218, 0.3456], ["F", "4e", 0.2415, 0.2132, 0.1667], ["F", "4e", 0.2378, 0.096, 0.887], ["F", "4e", 0.2825, 0.7626, 0.6087]], "relaxed_in": "r²SCAN+U (U = 1.7 eV on Mn)", "starting_structure": "a guess, made by putting other elements into another crystal's structure, and relaxing or resizing it with learned potentials"}, "ground_state": {"method": "r²SCAN+U", "program": "dft", "energy_above_hull_meV_per_atom": 44, "magnetic_order": "antiferromagnetic"}, "notes_on_the_results": {"notes": ["Every transition is moved up by 0.86 eV, which makes the least direct gap 5.21 eV, as in HSE06. That is also its band gap, to within 0.02 eV.", "The transition across r²SCAN+U's least direct gap, at a point near k = (0.48, 0, −0.38), is weak: its Kane energy 2|p|²/m is 0.14 eV, as a mean over polarisations. The first transition at that point whose mean Kane energy is 1 eV or more lies 0.55 eV higher.", "Some polarisation reaches 1 per μm at 5.24 eV, and at 5.54 eV all of them do, a spread of 0.30 eV. The first polarisation lies nearly perpendicular to the ab plane and the last at 10° from a, 90° apart.", "Up to 12 eV, the mean ε₂, smoothed, has peaks of 3.3 at 6.3 eV, 2.7 at 7.4 eV, 1.8 at 9.0 eV and 1.9 at 11.0 eV.", "The remaining notes are on the crystal's structure and ground state.", "The crystal's relaxation moved far from the starting structure."]}, "run_times": {"this_property": ["HSE06 single point with band energies (18 atoms, 16 k-points, bands at 8 k-points, spin-polarised): 53 s on 16 vCPUs (AMD EPYC).", "r²SCAN+U single point with independent-particle optics, 2 runs (18 atoms, 140 k-points, spin-polarised): 61 s (1 k-point for the optics, 44 empty bands) and 21 min (71 empty bands) on 16 vCPUs (AMD EPYC).", "Together these used 6.0 vCPU-hours."]}}